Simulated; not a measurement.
{"formula": "K3La2YS6", "space_group": "C2/m", "property": "relaxed structure and formation energy", "method": {"name": "r²SCAN+rVV10", "program": "dft"}, "notes": ["A learned potential took the relaxation's first steps, and DFT finished it. No distortion of lower symmetry was looked for, except any that an order of spins or orbitals brings, so the crystal may be unstable against one.", "The hull is built from a list of measured and predicted phases of these elements, in the same method. Most of those were relaxed by a learned potential and then loosely by DFT, which in a few left the potential's cell as it was.", "In our tests the cohesive energies of 22 transition metals missed by 0.4 eV per atom on average, and a compound carries its elements' errors in proportion.", "A label such as K1 counts that element's sites, in the structure's order.", "The formation energy is relative to bcc K, double hcp La, hcp Y (ferromagnetic in r²SCAN+rVV10, unlike the real metal; the moments lower that metal by about 40 meV per Y atom) and orthorhombic S₈.", "Our list of phases has no other structure of this formula, so none was compared.", "The gap in r²SCAN+rVV10 is typically 20 to 30% too narrow, by our tests."], "structure": {"cell": {"a": 7.259, "b": 12.575, "c": 7.657, "beta": 108.45}, "sites": [["K", "2a", 0, 0, 0], ["K", "4g", 0, 0.3326, 0], ["La", "4h", 0, 0.1665, 0.5], ["Y", "2d", 0, 0.5, 0.5], ["S", "4i", 0.2487, 0, 0.709], ["S", "8j", 0.2303, 0.3394, 0.7093]], "relaxed_in": "r²SCAN+rVV10", "before_relaxation": {"source": "a calculated one from the Alexandria database", "space_group": "C2/m", "cell": {"a": 7.301, "b": 12.647, "c": 7.768, "beta": 108.29}, "sites": [["K", "2a", 0, 0, 0], ["K", "4g", 0, 0.333, 0], ["La", "4h", 0, 0.1666, 0.5], ["Y", "2d", 0, 0.5, 0.5], ["S", "4i", 0.2467, 0, 0.7053], ["S", "8j", 0.2297, 0.339, 0.7059]]}}, "values": {"formation_energy_eV_per_atom": -2.198, "energy_above_hull_meV_per_atom": 7, "cohesive_energy_eV_per_atom": 5.03, "band_gap_eV": 2.86, "gap_is_direct": false, "least_direct_gap_eV": 3.04, "density_g_per_cm3": 3.39, "volume_Å3_per_atom": 27.62, "magnetic_order": "none", "dimensions_of_bonding": 3, "is_polar": false, "nearest_neighbours_Å": {"Y–S": 2.78, "La–S": 2.89, "K–S": 3.18}, "neighbours": {"K1": "6 S (4 at 3.18 and 2 at 3.28 Å) [KS₆ octahedron, angles 79 to 101°]", "K2": "6 S (2 at 3.18, 2 at 3.19 and 2 at 3.27 Å) [KS₆ octahedron, angles 79 to 99°]", "La": "6 S (2 at 2.89 and 4 at 2.90 Å) [LaS₆ octahedron, angles 83 to 95°]", "Y": "6 S at 2.78 Å [YS₆ octahedron, angles 87 to 93°]", "S1": "1 Y at 2.78 Å, 2 La at 2.89 Å and 3 K (2 at 3.19 and 1 at 3.28 Å)", "S2": "1 Y at 2.78 Å, 2 La at 2.90 Å and 3 K (2 at 3.18 and 1 at 3.27 Å)"}, "lowest_mixture_of_other_formulas": [{"formula": "KLaS2", "space_group": "R-3m", "share_of_atoms": 0.667, "formation_energy_eV_per_atom": -2.205, "structure_is_from": "the Materials Project"}, {"formula": "KYS2", "space_group": "R-3m", "share_of_atoms": 0.333, "formation_energy_eV_per_atom": -2.206, "structure_is_from": "the Materials Project"}], "energy_above_that_mixture_meV_per_atom": 7}, "notes_on_the_results": {"notes": ["Through its 6 S, La shares edges with 3 La and 3 Y. Through its 6 S, Y shares edges with 6 La. That count leaves out K.", "No moments survive from a start with parallel spins.", "The band gap is indirect, from Γ to the zone-boundary point k = (0, 1, 0). The least direct gap lies at the zone-boundary point k = (0.5, 0.5, −0.5). Here k is in the reciprocal axes of the conventional cell."], "on_the_method": {"known_error": "On compounds with a large volume per atom in our tests, it missed measured formation enthalpies by 0.06 eV per atom and volumes by 1.7% on average. Its competing phases and elements may have used any of our builds. Put on one zero, their energies agreed within 0.13 meV per atom in nine of ten, but about one magnetic run in fifty ended in another state."}}, "run_times": {"relaxation_and_ground_state": ["The learned potential PET-MAD, first guess at the structure, which DFT may not use (12 atoms): 18 s on 4 vCPUs (AMD EPYC).", "r²SCAN+rVV10 single point (12 atoms, 30 k-points, spin-polarised): 28 s on 4 vCPUs (Intel Xeon).", "r²SCAN+rVV10 single point (12 atoms, 5×5×5 k-mesh): 5 s on 16 vCPUs (AMD EPYC).", "r²SCAN+rVV10 relaxation (12 atoms, 30 k-points, 4 steps): 6 s on 16 vCPUs (AMD EPYC).", "r²SCAN+rVV10 single point with band energies (12 atoms, 30 k-points, bands at 77 k-points): 10 s on 16 vCPUs (AMD EPYC).", "r²SCAN+rVV10 single point with band energies (12 atoms, 30 k-points, bands at 18 k-points): 14 s on 4 vCPUs (Intel Xeon).", "Together these used 9.6 vCPU-minutes."]}}